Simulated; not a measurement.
{"material": "Hf₂Pd on β-Ga₂O₃(100)", "family": "contacts to zinc oxide and gallium oxide", "design": {"semiconductor": "beta-Ga2O3", "face": "(100)", "contact": "Hf2Pd"}, "name": "Hf₂Pd on β-Ga₂O₃(100)", "semiconductor": "beta-Ga2O3", "semiconductor_face": "(100)", "contact": "Hf2Pd", "contact_structure": "relaxed from COD 1522586", "contact_space_group": "I4/mmm", "spin": "none, so any magnetic order is left out", "terminating_element": null, "segregated_element": null, "method": "Periodic cells of alternating semiconductor and contact, each with two interfaces and its own orientation of the contact, which takes the strain. The learned potential PET-MAD chose each cell's endings and arrangement. The DFT code then relaxed all but the semiconductor's middle in r²SCAN (PAW, 480 eV). A barrier joins r²SCAN's Fermi level to the bulk's HSE06 band edges through the electrostatic potential in that middle. It and the interface energy are means of the cell's two interfaces. The interface energy is against the bulk semiconductor and the strained contact, whose strain energy is the learned potential's, at the chemical potentials given, which are in the middle of any range that is left free, and against the pure element for any added atoms. That with no reservoir has each cell at the potentials that favour it least, of those that the two crystals allow. A relaxation has settled once its forces are under 0.12 eV/Å and the next step promises under 0.03 eV, or once they are under 0.35 eV/Å and two steps have gained under 0.03 eV.", "check_against_measurements": {"summary": "This method failed its comparison with measurements on such contacts. Against published electron barriers of 28 contacts on ZnO and β-Ga₂O₃, it was 0.57 eV off (root mean square), and 0.28 eV too low on average. The difference between two contacts was 0.75 eV off, which is worse than the 0.25 eV of predicting none, as it makes barriers vary with the metal far more than measured ones do. Compounds and interface energies are unchecked. That comparison came before the search was made to favour stoichiometric faces, and a rerun of most of its cases was still worse than predicting none. The calculated gaps of ZnO and β-Ga₂O₃ are only 2.50 and 4.19 eV, against a measured 3.35 (as quoted in Allen's thesis, University of Canterbury, 2008) and 4.88 (as quoted by Mock et al., Physical Review B 96, 245205, 2017), so hole barriers are probably too low. So these values are this method's, and aren't known to be a real contact's.", "properties": {}}, "notes": ["every interface is clean and at 0 K; the search lets the outer 3 to 4 Å of each crystal mix, which for a reactive metal can take up most or all of the contact, as that may be only 11 Å thick", "the search is short and can miss the lowest arrangement, and the barriers have no image lowering or band bending", "the k-mesh is shifted to leave out the zone's centre, so states at a band's very edge aren't sampled; a negative barrier means that the Fermi level lies in the band, and its size is rough", "in choosing the cells, any more or less O than a stoichiometric face has was priced at whichever end of the semiconductor's range of chemical potentials favours it least"], "caution": "Some of these results are doubtful; see the notes after them.", "electron_barrier_eV": 0.13, "hole_barrier_eV": 4.06, "hse06_band_gap_eV": 4.19, "interface_energy_J_per_m2": -2.65, "interface_energy_with_no_reservoir_J_per_m2": -1.47, "values_are": "means over the cells", "cells_without_a_result": 0, "barrier_standard_error_eV": 0.19, "barrier_standard_error_is": "from the difference between a cell's two interfaces", "chemical_potentials_against_the_elements_eV": {"Ga": -2.61, "O": -1.74, "Hf": -0.39, "Pd": -0.78}, "cells": [{"contact_face": "(101)", "contact_strains_percent": [2.6, -6.9], "area_angstrom2": 70.6, "formula": "Ga71Hf36O109Pd16", "electron_barrier_eV": -0.0, "hole_barrier_eV": 4.19, "interface_energy_J_per_m2": -2.28, "rough_electron_barriers_at_the_semiconductors_upper_and_lower_faces_from_the_field_in_its_middle_eV": [0.07, -0.07], "k_mesh": [4, 4, 1], "largest_force_eV_per_angstrom": 0.101, "relaxation_settled": true, "thickest_mixed_layer_angstrom": 3.1, "contact_atoms": 52, "contact_atoms_over_3.6_angstrom_from_the_semiconductors": 12, "structure_from_the_learned_potential": {"lattice_angstrom": [[-3.038, 5.808, 0.0], [-9.115, -5.808, 0.0], [1.225, 2.545, 41.85]], "species": ["Hf", "Hf", "Hf", "Hf", "Hf", "Hf", "Hf", "Hf", "Pd", "Pd", "Ga", "Ga", "Pd", "Ga", "Pd", "Hf", "Hf", "Hf", "Hf", "Hf", "O", "O", "Hf", "O", "O", "O", "O", "O", "O", "O", "O", "O", "O", "O", "O", "O", "Ga", "Ga", "Ga", "Ga", "Ga", "Ga", "Ga", "Ga", "O", "O", "O", "O", "O", "O", "O", "O", "Ga", "Ga", "Ga", "Ga", "Ga", "Ga", "Ga", "Ga", "O", "O", "O", "O", "O", "O", "O", "O", "O", "O", "O", "O", "O", "O", "O", "O", "Ga", "Ga", "Ga", "Ga", "Ga", "Ga", "Ga", "Ga", "O", "O", "O", "O", "O", "O", "O", "O", "Ga", "Ga", "Ga", "Ga", "Ga", "Ga", "Ga", "Ga", "O", "O", "O", "O", "O", "O", "O", "O", "O", "O", "O", "O", "O", "O", "O", "O", "Ga", "Ga", "Ga", "Ga", "Ga", "Ga", "Ga", "Ga", "O", "O", "O", "O", "O", "O", "O", "O", "Ga", "Ga", "Ga", "Ga", "Ga", "Ga", "Ga", "Ga", "O", "O", "O", "O", "O", "O", "O", "O", "O", "O", "O", "O", "O", "Ga", "O", "O", "O", "Ga", "Ga", "Ga", "Ga", "Ga", "Ga", "Ga", "O", "O", "O", "O", "O", "O", "O", "O", "Ga", "Ga", "Ga", "Ga", "Ga", "Ga", "Ga", "O", "O", "O", "Ga", "O", "O", "O", "O", "O", "O", "O", "Hf", "O", "O", "O", "Hf", "Hf", "Hf", "O", "Ga", "Hf", "Hf", "Ga", "Hf", "Pd", "Pd", "Ga", "Pd", "Ga", "Hf", "Hf", "Hf", "Pd", "Hf", "Hf", "Hf", "Hf", "Pd", "Pd", "Pd", "Pd", "Hf", "Hf", "Hf", "Hf", "Hf", "Hf", "Hf", "Hf", "Pd", "Pd", "Pd", "Pd"], "cartesian_positions_angstrom": [[-10.274, -1.628, -18.115], [-6.53, 2.564, -18.188], [-8.744, -4.66, -18.068], [-4.937, -0.235, -18.04], [-4.134, 4.263, -17.219], [-7.796, 0.012, -16.984], [-6.057, -2.767, -16.761], [-2.419, 1.537, -16.889], [-8.686, -2.804, -15.999], [-3.592, -1.692, -15.868], [-5.048, 2.015, -15.752], [-11.056, -1.909, -15.479], [-0.364, 0.285, -15.45], [-10.071, 0.796, -15.59], [-5.897, -0.218, -15.179], [-7.572, 1.506, -13.717], [-7.577, -1.859, -13.724], [-4.514, 4.164, -13.547], [-1.549, 1.612, -13.378], [-4.5, -1.065, -13.132], [-8.671, -0.133, -13.128], [-2.798, -0.032, -13.069], [-10.566, -0.899, -12.953], [-5.909, -2.769, -12.962], [-6.238, 3.041, -12.904], [-0.22, 0.014, -12.936], [-9.295, -2.719, -12.781], [-2.909, 3.102, -12.76], [-7.577, 1.571, -11.167], [-4.601, 4.19, -11.097], [-4.614, -1.478, -11.052], [-1.532, 1.618, -11.075], [-7.571, -4.245, -11.033], [-7.548, -1.633, -11.08], [-4.562, 1.569, -11.008], [-10.612, -1.458, -10.932], [-6.052, 2.81, -10.87], [-6.088, -2.962, -10.87], [-9.053, -2.936, -10.818], [-3.097, 2.864, -10.803], [-1.529, -0.02, -10.112], [-7.587, -0.024, -10.124], [-4.564, 0.05, -9.94], [-10.627, 0.098, -9.88], [-3.002, 0.042, -9.027], [-0.063, 0.061, -9.018], [-6.124, 0.054, -9.022], [-9.041, 0.061, -9.013], [-6.09, 2.907, -8.968], [-6.064, -2.918, -8.961], [-3.044, 2.912, -8.927], [-9.104, -2.911, -8.934], [-4.577, 2.93, -7.865], [-4.557, -2.894, -7.876], [-7.576, -2.877, -7.862], [-10.629, -2.889, -7.864], [-3.036, -0.059, -7.042], [-6.083, -0.058, -7.04], [-3.054, 5.748, -7.038], [-9.096, -0.057, -7.036], [-10.63, -1.247, -7.079], [-4.559, -1.261, -7.068], [-4.566, 4.532, -7.009], [-7.587, -1.278, -7.003], [-4.562, 1.337, -6.935], [-7.59, -4.473, -6.934], [-1.522, 1.343, -6.906], [-7.59, 1.345, -6.903], [-9.11, -5.659, -5.084], [-9.118, 0.149, -5.082], [-6.071, 0.15, -5.081], [-3.044, 0.15, -5.084], [-9.115, -3.038, -4.931], [-6.076, -3.038, -4.931], [-6.076, 2.77, -4.931], [-3.038, 2.77, -4.931], [-7.596, -4.247, -4.864], [-7.596, 1.561, -4.864], [-4.557, 1.561, -4.864], [-1.519, 1.561, -4.864], [-3.038, 4.38, -4.054], [-9.115, -1.428, -4.054], [-6.076, -1.428, -4.054], [-3.038, -1.428, -4.054], [-10.634, -1.385, -3.02], [-7.596, -1.385, -3.02], [-4.557, -1.385, -3.02], [-4.557, 4.423, -3.02], [-7.596, -4.382, -2.931], [-7.596, 1.426, -2.931], [-4.557, 1.426, -2.931], [-1.519, 1.426, -2.931], [-9.115, 1.469, -1.897], [-6.076, 1.469, -1.897], [-3.038, 1.469, -1.897], [-9.115, -4.339, -1.897], [-10.634, -1.52, -1.087], [-7.596, -1.52, -1.087], [-4.557, -1.52, -1.087], [-4.557, 4.288, -1.087], [-9.115, -2.729, -1.02], [-6.076, -2.729, -1.02], [-6.076, 3.079, -1.02], [-3.038, 3.079, -1.02], [-9.115, -0.118, -0.913], [-6.076, -0.118, -0.913], [-3.038, -0.118, -0.913], [-3.038, 5.69, -0.913], [-10.634, -1.303, 0.913], [-7.596, -1.303, 0.913], [-4.557, -1.303, 0.913], [-4.557, 4.504, 0.913], [-7.596, -4.5, 1.02], [-7.596, 1.308, 1.02], [-4.557, 1.308, 1.02], [-1.519, 1.308, 1.02], [-9.115, 0.099, 1.087], [-6.076, 0.099, 1.087], [-3.038, 0.099, 1.087], [-9.115, -5.709, 1.087], [-10.634, -2.89, 1.897], [-7.596, -2.89, 1.897], [-4.557, -2.89, 1.897], [-4.557, 2.918, 1.897], [-9.115, -2.847, 2.931], [-6.076, -2.847, 2.931], [-6.076, 2.961, 2.931], [-3.038, 2.961, 2.931], [-9.115, -0.036, 3.02], [-6.076, -0.036, 3.02], [-3.038, -0.036, 3.02], [-3.038, 5.772, 3.02], [-7.596, 0.006, 4.054], [-4.557, 0.006, 4.054], [-1.519, 0.006, 4.054], [-10.634, 0.006, 4.054], [-9.115, -2.982, 4.864], [-6.076, -2.982, 4.864], [-6.076, 2.826, 4.864], [-3.038, 2.826, 4.864], [-7.596, -4.192, 4.931], [-7.596, 1.616, 4.931], [-4.557, 1.616, 4.931], [-1.519, 1.616, 4.931], [-7.574, -1.571, 5.078], [-4.546, -1.567, 5.093], [-4.566, 4.235, 5.096], [-10.653, -1.568, 5.085], [-9.136, -2.749, 6.882], [-6.035, -2.745, 6.935], [-3.06, 3.028, 6.942], [-6.07, 3.032, 6.956], [-9.112, -0.136, 6.972], [-7.605, -1.349, 7.007], [-3.068, 5.63, 7.074], [-3.031, -0.163, 7.07], [-6.058, -0.153, 7.108], [-10.639, -1.352, 7.037], [-4.539, -1.363, 7.047], [-4.567, 4.418, 7.068], [-9.144, -4.328, 7.825], [-9.053, 1.454, 7.844], [-3.028, 1.454, 7.904], [-6.064, 1.473, 7.934], [-7.582, -4.286, 8.81], [-7.679, -1.422, 8.94], [-1.512, 1.491, 8.972], [-10.631, -1.483, 9.002], [-4.541, 1.416, 9.034], [-7.577, 1.476, 9.027], [-4.517, -1.46, 9.077], [-4.584, 4.256, 9.097], [-6.138, -1.42, 9.855], [-3.021, 4.456, 10.008], [-9.138, -1.414, 10.055], [-3.041, -1.514, 10.155], [-7.609, -4.326, 10.671], [-4.41, 1.572, 10.89], [-1.344, 1.507, 10.882], [-9.032, -5.6, 10.978], [-9.214, 0.215, 10.978], [-9.017, -3.002, 11.002], [-7.638, 1.309, 10.956], [-6.236, -2.926, 10.98], [-2.959, 0.136, 11.116], [-6.047, 2.628, 11.14], [-2.951, 2.906, 11.136], [-6.399, -0.269, 11.335], [-4.432, 1.464, 12.852], [-1.47, 1.507, 12.877], [-6.189, -1.875, 12.828], [-7.942, 1.892, 12.83], [-4.259, -1.514, 12.997], [-4.633, 4.205, 13.36], [-2.924, -0.032, 13.375], [-2.957, 2.978, 13.333], [-6.144, 2.591, 13.608], [-7.345, -3.414, 13.638], [-10.394, -1.23, 14.462], [-8.935, 1.052, 14.393], [-9.171, -3.815, 14.505], [-6.4, 0.075, 14.958], [-3.907, 4.727, 15.613], [-2.453, 1.148, 15.734], [-8.362, -1.32, 16.0], [-4.772, 1.922, 16.09], [-3.443, -1.608, 16.277], [-10.601, 0.267, 16.522], [-7.48, 1.812, 17.026], [-1.705, 3.225, 17.289], [-5.847, -1.014, 17.354], [-0.673, 0.608, 17.775], [-7.24, -3.539, 18.337], [-4.664, 3.652, 18.39], [-3.31, 0.657, 18.428], [-8.583, -0.637, 18.522], [-9.517, -3.053, 19.706], [-5.815, 1.172, 19.251], [-11.076, -0.611, 19.452], [-4.213, -2.034, 19.218], [-6.605, -1.516, 20.586], [-2.921, 2.789, 20.589], [-8.141, 1.449, 20.61], [-1.334, -0.01, 20.661], [-4.197, 0.213, 21.54], [-9.377, -1.14, 21.637], [-5.69, 3.102, 21.543], [-7.89, -4.163, 21.549], [-1.216, 2.27, 22.672], [-6.532, 0.4, 22.931], [-2.755, 4.771, 22.717], [-5.025, -2.21, 22.843]]}, "structure_relaxed_in_r2scan": {"lattice_angstrom": [[-3.038, 5.808, 0.0], [-9.115, -5.808, 0.0], [1.254, 2.638, 41.675]], "species": ["Hf", "Hf", "Hf", "Hf", "Hf", "Hf", "Hf", "Hf", "Pd", "Pd", "Ga", "Ga", "Pd", "Ga", "Pd", "Hf", "Hf", "Hf", "Hf", "Hf", "O", "O", "Hf", "O", "O", "O", "O", "O", "O", "O", "O", "O", "O", "O", "O", "O", "Ga", "Ga", "Ga", "Ga", "Ga", "Ga", "Ga", "Ga", "O", "O", "O", "O", "O", "O", "O", "O", "Ga", "Ga", "Ga", "Ga", "Ga", "Ga", "Ga", "Ga", "O", "O", "O", "O", "O", "O", "O", "O", "O", "O", "O", "O", "O", "O", "O", "O", "Ga", "Ga", "Ga", "Ga", "Ga", "Ga", "Ga", "Ga", "O", "O", "O", "O", "O", "O", "O", "O", "Ga", "Ga", "Ga", "Ga", "Ga", "Ga", "Ga", "Ga", "O", "O", "O", "O", "O", "O", "O", "O", "O", "O", "O", "O", "O", "O", "O", "O", "Ga", "Ga", "Ga", "Ga", "Ga", "Ga", "Ga", "Ga", "O", "O", "O", "O", "O", "O", "O", "O", "Ga", "Ga", "Ga", "Ga", "Ga", "Ga", "Ga", "Ga", "O", "O", "O", "O", "O", "O", "O", "O", "O", "O", "O", "O", "O", "Ga", "O", "O", "O", "Ga", "Ga", "Ga", "Ga", "Ga", "Ga", "Ga", "O", "O", "O", "O", "O", "O", "O", "O", "Ga", "Ga", "Ga", "Ga", "Ga", "Ga", "Ga", "O", "O", "O", "Ga", "O", "O", "O", "O", "O", "O", "O", "Hf", "O", "O", "O", "Hf", "Hf", "Hf", "O", "Ga", "Hf", "Hf", "Ga", "Hf", "Pd", "Pd", "Ga", "Pd", "Ga", "Hf", "Hf", "Hf", "Pd", "Hf", "Hf", "Hf", "Hf", "Pd", "Pd", "Pd", "Pd", "Hf", "Hf", "Hf", "Hf", "Hf", "Hf", "Hf", "Hf", "Pd", "Pd", "Pd", "Pd"], "cartesian_positions_angstrom": [[-10.29, -1.601, -18.042], [-6.592, 2.526, -18.23], [-8.845, -4.643, -18.02], [-4.988, -0.352, -18.101], [-4.258, 4.285, -17.126], [-7.732, -0.009, -16.948], [-6.036, -2.796, -16.648], [-2.515, 1.548, -16.854], [-8.731, -2.791, -15.967], [-3.684, -1.776, -15.748], [-5.124, 1.999, -15.773], [-11.124, -1.953, -15.428], [-0.356, 0.312, -15.44], [-10.074, 0.66, -15.682], [-5.888, -0.244, -15.133], [-7.52, 1.541, -13.762], [-7.561, -1.8, -13.696], [-4.512, 4.166, -13.567], [-1.56, 1.621, -13.387], [-4.462, -1.066, -13.149], [-8.683, -0.093, -13.137], [-2.785, -0.024, -12.994], [-10.573, -0.886, -12.988], [-5.929, -2.793, -12.897], [-6.197, 3.001, -12.819], [-0.226, 0.004, -12.913], [-9.284, -2.717, -12.762], [-2.931, 3.077, -12.692], [-7.586, 1.579, -11.042], [-4.586, 4.191, -10.982], [-4.568, -1.518, -10.993], [-1.515, 1.63, -11.003], [-7.579, -4.216, -10.955], [-7.552, -1.618, -11.001], [-4.56, 1.58, -10.901], [-10.601, -1.451, -10.914], [-6.054, 2.822, -10.849], [-6.076, -2.957, -10.882], [-9.058, -2.914, -10.816], [-3.097, 2.87, -10.782], [-1.522, -0.003, -10.082], [-7.584, -0.014, -10.077], [-4.557, 0.022, -9.936], [-10.626, 0.096, -9.885], [-3.002, 0.041, -8.973], [-0.046, 0.059, -8.964], [-6.107, 0.027, -8.965], [-9.057, 0.048, -8.957], [-6.086, 2.903, -8.902], [-6.064, -2.911, -8.916], [-3.029, 2.92, -8.875], [-9.106, -2.897, -8.892], [-4.568, 2.931, -7.854], [-4.56, -2.89, -7.859], [-7.575, -2.871, -7.86], [-10.621, -2.882, -7.843], [-3.032, -0.07, -7.037], [-6.079, -0.069, -7.033], [-3.048, 5.741, -7.031], [-9.097, -0.066, -7.027], [-10.629, -1.263, -6.984], [-4.555, -1.275, -6.982], [-4.559, 4.524, -6.946], [-7.588, -1.288, -6.938], [-4.557, 1.338, -6.88], [-7.591, -4.466, -6.883], [-1.518, 1.343, -6.862], [-7.592, 1.342, -6.86], [-9.11, -5.649, -5.04], [-9.117, 0.159, -5.038], [-6.071, 0.159, -5.038], [-3.04, 0.159, -5.041], [-9.115, -3.038, -4.931], [-6.076, -3.038, -4.931], [-6.076, 2.77, -4.931], [-3.038, 2.77, -4.931], [-7.596, -4.247, -4.864], [-7.596, 1.561, -4.864], [-4.557, 1.561, -4.864], [-1.519, 1.561, -4.864], [-3.038, 4.38, -4.054], [-9.115, -1.428, -4.054], [-6.076, -1.428, -4.054], [-3.038, -1.428, -4.054], [-10.634, -1.385, -3.02], [-7.596, -1.385, -3.02], [-4.557, -1.385, -3.02], [-4.557, 4.423, -3.02], [-7.596, -4.382, -2.931], [-7.596, 1.426, -2.931], [-4.557, 1.426, -2.931], [-1.519, 1.426, -2.931], [-9.115, 1.469, -1.897], [-6.076, 1.469, -1.897], [-3.038, 1.469, -1.897], [-9.115, -4.339, -1.897], [-10.634, -1.52, -1.087], [-7.596, -1.52, -1.087], [-4.557, -1.52, -1.087], [-4.557, 4.288, -1.087], [-9.115, -2.729, -1.02], [-6.076, -2.729, -1.02], [-6.076, 3.079, -1.02], [-3.038, 3.079, -1.02], [-9.115, -0.118, -0.913], [-6.076, -0.118, -0.913], [-3.038, -0.118, -0.913], [-3.038, 5.69, -0.913], [-10.634, -1.303, 0.913], [-7.596, -1.303, 0.913], [-4.557, -1.303, 0.913], [-4.557, 4.504, 0.913], [-7.596, -4.5, 1.02], [-7.596, 1.308, 1.02], [-4.557, 1.308, 1.02], [-1.519, 1.308, 1.02], [-9.115, 0.099, 1.087], [-6.076, 0.099, 1.087], [-3.038, 0.099, 1.087], [-9.115, -5.709, 1.087], [-10.634, -2.89, 1.897], [-7.596, -2.89, 1.897], [-4.557, -2.89, 1.897], [-4.557, 2.918, 1.897], [-9.115, -2.847, 2.931], [-6.076, -2.847, 2.931], [-6.076, 2.961, 2.931], [-3.038, 2.961, 2.931], [-9.115, -0.036, 3.02], [-6.076, -0.036, 3.02], [-3.038, -0.036, 3.02], [-3.038, 5.772, 3.02], [-7.596, 0.006, 4.054], [-4.557, 0.006, 4.054], [-1.519, 0.006, 4.054], [-10.634, 0.006, 4.054], [-9.115, -2.982, 4.864], [-6.076, -2.982, 4.864], [-6.076, 2.826, 4.864], [-3.038, 2.826, 4.864], [-7.596, -4.192, 4.931], [-7.596, 1.616, 4.931], [-4.557, 1.616, 4.931], [-1.519, 1.616, 4.931], [-7.589, -1.578, 5.039], [-4.552, -1.578, 5.044], [-4.549, 4.23, 5.044], [-10.631, -1.58, 5.039], [-9.104, -2.767, 6.871], [-6.07, -2.753, 6.869], [-3.026, 3.05, 6.868], [-6.067, 3.04, 6.876], [-9.106, -0.127, 6.929], [-7.598, -1.349, 7.034], [-3.023, 5.67, 7.003], [-3.026, -0.154, 6.964], [-6.062, -0.148, 6.996], [-10.615, -1.348, 7.033], [-4.543, -1.363, 7.05], [-4.542, 4.456, 7.046], [-9.078, -4.333, 7.902], [-9.118, 1.462, 7.84], [-3.001, 1.457, 7.836], [-6.058, 1.462, 7.87], [-7.549, -4.3, 8.931], [-7.628, -1.419, 8.956], [-1.511, 1.467, 8.907], [-10.588, -1.472, 8.955], [-4.512, 1.488, 8.885], [-7.604, 1.529, 8.894], [-4.53, -1.497, 8.998], [-4.551, 4.322, 8.985], [-6.095, -1.427, 9.967], [-2.997, 4.404, 9.959], [-9.11, -1.45, 10.062], [-3.018, -1.508, 10.052], [-7.603, -4.302, 10.931], [-4.556, 1.384, 10.795], [-1.387, 1.405, 10.843], [-9.027, -5.657, 10.915], [-9.106, 0.134, 11.075], [-9.115, -3.05, 10.951], [-7.549, 1.381, 10.785], [-6.269, -2.835, 11.126], [-2.987, 0.088, 11.03], [-5.998, 2.728, 11.018], [-2.964, 2.854, 11.019], [-6.059, 0.172, 10.844], [-4.403, 1.445, 12.765], [-1.544, 1.357, 12.8], [-6.143, -2.485, 13.388], [-7.806, 1.687, 12.624], [-4.297, -1.678, 12.975], [-4.665, 4.112, 13.405], [-3.072, -0.128, 13.372], [-2.936, 2.956, 13.148], [-6.149, 2.477, 13.545], [-7.451, -4.198, 13.004], [-10.498, -1.681, 14.809], [-8.888, 0.268, 13.676], [-9.058, -4.045, 14.34], [-6.385, -0.037, 14.78], [-3.985, 4.694, 15.579], [-2.623, 1.29, 15.637], [-8.102, -1.755, 15.584], [-5.067, 1.808, 16.168], [-3.572, -1.64, 16.133], [-10.502, 0.327, 16.244], [-7.976, 1.807, 16.367], [-1.837, 3.207, 17.385], [-5.969, -1.015, 17.26], [-0.709, 0.613, 17.65], [-7.42, -3.576, 18.254], [-4.748, 3.657, 18.323], [-3.398, 0.602, 18.294], [-8.702, -0.622, 18.324], [-9.589, -3.016, 19.686], [-5.971, 1.2, 18.802], [-11.144, -0.582, 19.41], [-4.354, -2.167, 18.924], [-6.666, -1.53, 20.412], [-3.029, 2.765, 20.492], [-8.178, 1.435, 20.448], [-1.412, 0.05, 20.544], [-4.342, 0.207, 21.334], [-9.394, -1.058, 21.522], [-5.814, 3.162, 21.356], [-7.914, -4.097, 21.486], [-1.219, 2.437, 22.587], [-6.556, 0.464, 22.832], [-2.789, 4.84, 22.52], [-5.098, -2.157, 22.877]]}}, {"contact_face": "(101)", "contact_strains_percent": [2.6, -6.9], "area_angstrom2": 70.6, "formula": "Ga69Hf37O111Pd16", "electron_barrier_eV": 0.26, "hole_barrier_eV": 3.93, "interface_energy_J_per_m2": -3.03, "rough_electron_barriers_at_the_semiconductors_upper_and_lower_faces_from_the_field_in_its_middle_eV": [-0.12, 0.64], "k_mesh": [4, 4, 1], "largest_force_eV_per_angstrom": 0.119, "relaxation_settled": true, "thickest_mixed_layer_angstrom": 3.7, "contact_atoms": 53, "contact_atoms_over_3.6_angstrom_from_the_semiconductors": 18, "structure_from_the_learned_potential": {"lattice_angstrom": [[-3.038, 5.808, 0.0], [-9.115, -5.808, 0.0], [-1.53, -3.691, 42.205]], "species": ["Hf", "Hf", "Hf", "Hf", "Hf", "Hf", "Hf", "Hf", "O", "O", "Pd", "Pd", "Pd", "Ga", "Ga", "Ga", "O", "Hf", "O", "Hf", "Hf", "Hf", "Pd", "O", "O", "O", "O", "O", "O", "O", "O", "O", "O", "Ga", "Ga", "O", "Ga", "Ga", "O", "Ga", "Ga", "Ga", "Ga", "O", "O", "O", "O", "O", "O", "O", "O", "Ga", "Ga", "Ga", "Ga", "Ga", "Ga", "Ga", "Ga", "O", "O", "O", "O", "O", "O", "O", "O", "O", "O", "O", "O", "O", "O", "O", "O", "Ga", "Ga", "Ga", "Ga", "Ga", "Ga", "Ga", "Ga", "O", "O", "O", "O", "O", "O", "O", "O", "Ga", "Ga", "Ga", "Ga", "Ga", "Ga", "Ga", "Ga", "O", "O", "O", "O", "O", "O", "O", "O", "O", "O", "O", "O", "O", "O", "O", "O", "Ga", "Ga", "Ga", "Ga", "Ga", "Ga", "Ga", "Ga", "O", "O", "O", "O", "O", "O", "O", "O", "Ga", "Ga", "Ga", "Ga", "Ga", "Ga", "Ga", "Ga", "O", "O", "O", "O", "O", "O", "O", "O", "O", "O", "O", "O", "O", "O", "O", "Ga", "O", "Ga", "Ga", "Ga", "Ga", "Ga", "Ga", "Ga", "O", "O", "O", "O", "O", "O", "O", "O", "Ga", "Ga", "Ga", "Ga", "Ga", "Ga", "Ga", "O", "O", "O", "O", "Ga", "O", "O", "O", "O", "Hf", "O", "Hf", "Hf", "O", "O", "O", "O", "O", "Ga", "O", "Hf", "Hf", "Hf", "Hf", "Hf", "Hf", "Pd", "Ga", "Pd", "Pd", "Pd", "Hf", "Hf", "Hf", "Hf", "Hf", "Hf", "Hf", "Hf", "Pd", "Pd", "Pd", "Pd", "Hf", "Hf", "Hf", "Hf", "Hf", "Hf", "Hf", "Hf", "Pd", "Pd", "Pd", "Pd"], "cartesian_positions_angstrom": [[-3.411, -1.289, -17.982], [-4.894, 1.62, -17.883], [-9.966, 0.173, -17.975], [-8.436, -2.682, -17.847], [-2.011, 1.403, -17.101], [-5.606, -3.13, -16.827], [-3.565, 4.259, -16.855], [-7.182, 0.002, -16.354], [-2.18, -0.496, -16.408], [-7.14, -2.024, -16.066], [-10.229, -1.961, -15.898], [-8.82, -4.449, -15.821], [-6.289, 2.755, -15.611], [-9.658, 0.526, -15.273], [-3.905, 2.077, -15.253], [-4.198, -0.563, -15.291], [-7.185, -0.295, -14.087], [-7.585, -2.31, -13.991], [-0.89, 0.101, -13.722], [-1.543, 1.921, -13.425], [-7.568, 1.614, -13.344], [-4.599, 4.142, -13.278], [-4.048, 0.616, -13.203], [-6.062, -2.949, -12.921], [-9.112, -2.759, -12.85], [-6.172, 2.916, -12.824], [-2.958, 3.232, -12.72], [-7.587, 1.46, -11.205], [-1.521, 1.606, -11.188], [-4.639, 4.314, -11.102], [-4.518, 1.612, -11.026], [-7.581, -1.525, -11.018], [-7.598, -4.124, -10.924], [-6.145, -2.815, -10.829], [-9.065, -2.785, -10.802], [-4.586, -1.644, -10.881], [-6.112, 2.902, -10.811], [-2.991, 2.982, -10.779], [-10.595, -1.584, -10.768], [-1.527, 0.091, -10.07], [-7.594, 0.001, -10.001], [-4.554, 0.012, -10.031], [-10.627, 0.088, -9.996], [-9.156, -5.75, -9.028], [-3.019, 0.066, -9.03], [-6.074, 0.099, -9.008], [-9.09, 0.104, -8.982], [-6.072, 2.877, -8.923], [-6.068, -2.912, -8.906], [-3.056, 2.878, -8.9], [-9.109, -2.935, -8.886], [-10.632, -2.867, -7.852], [-7.586, -2.891, -7.843], [-4.557, -2.877, -7.853], [-4.567, 2.921, -7.837], [-0.012, -0.05, -7.049], [-3.033, -0.05, -7.047], [-6.075, -0.056, -7.04], [-9.11, -0.056, -7.036], [-4.547, -1.255, -7.026], [-10.643, -1.25, -7.02], [-7.588, -1.265, -7.01], [-4.564, 4.54, -7.005], [-4.556, 1.338, -6.891], [-1.527, 1.348, -6.897], [-7.598, -4.472, -6.888], [-7.585, 1.351, -6.886], [-9.119, -5.656, -5.068], [-9.112, 0.15, -5.066], [-6.073, 0.15, -5.066], [-3.038, 0.152, -5.066], [-9.115, -3.038, -4.931], [-6.076, -3.038, -4.931], [-6.076, 2.77, -4.931], [-3.038, 2.77, -4.931], [-7.596, -4.247, -4.864], [-7.596, 1.561, -4.864], [-4.557, 1.561, -4.864], [-1.519, 1.561, -4.864], [-3.038, 4.38, -4.054], [-9.115, -1.428, -4.054], [-6.076, -1.428, -4.054], [-3.038, -1.428, -4.054], [-10.634, -1.385, -3.02], [-7.596, -1.385, -3.02], [-4.557, -1.385, -3.02], [-4.557, 4.423, -3.02], [-7.596, -4.382, -2.931], [-7.596, 1.426, -2.931], [-4.557, 1.426, -2.931], [-1.519, 1.426, -2.931], [-9.115, 1.469, -1.897], [-6.076, 1.469, -1.897], [-3.038, 1.469, -1.897], [-9.115, -4.339, -1.897], [-10.634, -1.52, -1.087], [-7.596, -1.52, -1.087], [-4.557, -1.52, -1.087], [-4.557, 4.288, -1.087], [-9.115, -2.729, -1.02], [-6.076, -2.729, -1.02], [-6.076, 3.079, -1.02], [-3.038, 3.079, -1.02], [-9.115, -0.118, -0.913], [-6.076, -0.118, -0.913], [-3.038, -0.118, -0.913], [-3.038, 5.69, -0.913], [-10.634, -1.303, 0.913], [-7.596, -1.303, 0.913], [-4.557, -1.303, 0.913], [-4.557, 4.504, 0.913], [-7.596, -4.5, 1.02], [-7.596, 1.308, 1.02], [-4.557, 1.308, 1.02], [-1.519, 1.308, 1.02], [-9.115, 0.099, 1.087], [-6.076, 0.099, 1.087], [-3.038, 0.099, 1.087], [-9.115, -5.709, 1.087], [-10.634, -2.89, 1.897], [-7.596, -2.89, 1.897], [-4.557, -2.89, 1.897], [-4.557, 2.918, 1.897], [-9.115, -2.847, 2.931], [-6.076, -2.847, 2.931], [-6.076, 2.961, 2.931], [-3.038, 2.961, 2.931], [-9.115, -0.036, 3.02], [-6.076, -0.036, 3.02], [-3.038, -0.036, 3.02], [-3.038, 5.772, 3.02], [-7.596, 0.006, 4.054], [-4.557, 0.006, 4.054], [-1.519, 0.006, 4.054], [-10.634, 0.006, 4.054], [-9.115, -2.982, 4.864], [-6.076, -2.982, 4.864], [-6.076, 2.826, 4.864], [-3.038, 2.826, 4.864], [-7.596, -4.192, 4.931], [-7.596, 1.616, 4.931], [-4.557, 1.616, 4.931], [-1.519, 1.616, 4.931], [-7.611, -1.571, 5.087], [-4.543, -1.568, 5.076], [-4.544, 4.239, 5.098], [-10.643, -1.568, 5.1], [-6.07, -2.742, 6.88], [-6.074, 3.058, 6.911], [-9.142, -2.782, 6.94], [-3.023, 3.021, 6.953], [-6.085, -0.149, 6.982], [-9.126, -0.189, 7.074], [-3.022, -0.166, 7.085], [-4.561, -1.344, 7.018], [-3.037, 5.615, 7.12], [-7.6, -1.378, 7.046], [-4.548, 4.422, 7.06], [-10.638, -1.402, 7.077], [-9.095, 1.473, 7.792], [-6.076, 1.458, 7.81], [-9.193, -4.361, 7.912], [-2.988, 1.45, 7.926], [-7.587, -4.244, 8.824], [-7.585, 1.557, 8.896], [-4.575, 1.485, 8.919], [-4.611, -1.463, 8.994], [-7.561, -1.401, 9.022], [-1.535, 1.417, 9.088], [-4.552, 4.251, 9.061], [-10.606, -1.634, 9.134], [-3.078, -1.522, 9.968], [-9.061, -1.429, 10.077], [-6.072, -1.388, 10.074], [-3.042, 4.224, 10.117], [-7.556, -4.429, 10.646], [-7.644, 1.518, 10.785], [-4.518, 1.313, 10.761], [-11.963, 0.081, 10.932], [-9.09, 0.235, 10.961], [-6.119, 0.298, 11.079], [-6.091, -3.01, 11.115], [-1.426, 1.091, 11.177], [-3.235, -0.074, 11.113], [-8.561, -2.819, 11.264], [-6.359, 2.942, 11.277], [-3.519, 2.836, 11.327], [-7.347, -2.34, 12.918], [-5.54, -1.427, 13.174], [-2.657, 2.328, 13.274], [-3.508, -1.91, 13.229], [-7.948, -0.5, 13.459], [-4.948, 2.4, 13.716], [-9.816, -2.578, 13.606], [-7.395, 2.101, 13.846], [-3.761, 0.227, 13.804], [-3.636, 5.256, 13.912], [-7.145, -4.208, 13.882], [-5.956, 0.525, 14.0], [-9.911, -0.627, 14.334], [-9.028, -3.953, 15.044], [-8.706, 2.169, 15.499], [-4.338, 3.171, 15.628], [-2.691, 0.221, 15.626], [-7.688, -1.444, 15.929], [-5.186, -1.116, 16.536], [-1.785, 2.821, 16.676], [-3.057, 5.423, 16.614], [-6.585, 1.139, 16.714], [-9.586, -0.192, 17.536], [-8.042, -3.205, 17.846], [-5.934, 4.047, 17.95], [-4.326, 1.182, 18.058], [-8.312, 2.309, 18.826], [-3.029, 3.8, 18.863], [-6.825, -0.588, 18.919], [-1.471, 0.866, 18.729], [-11.112, 0.5, 19.786], [-5.883, 2.06, 20.139], [-9.628, -2.152, 19.853], [-4.397, -0.931, 20.12], [-4.888, 4.634, 21.092], [-8.746, 0.29, 21.101], [-3.322, 1.719, 21.041], [-7.201, -2.632, 21.04], [-7.512, 2.913, 22.142], [-2.098, 4.376, 22.088], [-5.967, 0.014, 22.167], [-0.563, 1.404, 21.95], [-10.445, 1.26, 23.302], [-4.881, 2.588, 23.132], [-8.831, -1.959, 23.187], [-3.386, -0.136, 23.207]]}, "structure_relaxed_in_r2scan": {"lattice_angstrom": [[-3.038, 5.808, 0.0], [-9.115, -5.808, 0.0], [-1.818, -3.905, 42.269]], "species": ["Hf", "Hf", "Hf", "Hf", "Hf", "Hf", "Hf", "Hf", "O", "O", "Pd", "Pd", "Pd", "Ga", "Ga", "Ga", "O", "Hf", "O", "Hf", "Hf", "Hf", "Pd", "O", "O", "O", "O", "O", "O", "O", "O", "O", "O", "Ga", "Ga", "O", "Ga", "Ga", "O", "Ga", "Ga", "Ga", "Ga", "O", "O", "O", "O", "O", "O", "O", "O", "Ga", "Ga", "Ga", "Ga", "Ga", "Ga", "Ga", "Ga", "O", "O", "O", "O", "O", "O", "O", "O", "O", "O", "O", "O", "O", "O", "O", "O", "Ga", "Ga", "Ga", "Ga", "Ga", "Ga", "Ga", "Ga", "O", "O", "O", "O", "O", "O", "O", "O", "Ga", "Ga", "Ga", "Ga", "Ga", "Ga", "Ga", "Ga", "O", "O", "O", "O", "O", "O", "O", "O", "O", "O", "O", "O", "O", "O", "O", "O", "Ga", "Ga", "Ga", "Ga", "Ga", "Ga", "Ga", "Ga", "O", "O", "O", "O", "O", "O", "O", "O", "Ga", "Ga", "Ga", "Ga", "Ga", "Ga", "Ga", "Ga", "O", "O", "O", "O", "O", "O", "O", "O", "O", "O", "O", "O", "O", "O", "O", "Ga", "O", "Ga", "Ga", "Ga", "Ga", "Ga", "Ga", "Ga", "O", "O", "O", "O", "O", "O", "O", "O", "Ga", "Ga", "Ga", "Ga", "Ga", "Ga", "Ga", "O", "O", "O", "O", "Ga", "O", "O", "O", "O", "Hf", "O", "Hf", "Hf", "O", "O", "O", "O", "O", "Ga", "O", "Hf", "Hf", "Hf", "Hf", "Hf", "Hf", "Pd", "Ga", "Pd", "Pd", "Pd", "Hf", "Hf", "Hf", "Hf", "Hf", "Hf", "Hf", "Hf", "Pd", "Pd", "Pd", "Pd", "Hf", "Hf", "Hf", "Hf", "Hf", "Hf", "Hf", "Hf", "Pd", "Pd", "Pd", "Pd"], "cartesian_positions_angstrom": [[-3.434, -1.202, -18.079], [-4.909, 1.668, -18.013], [-9.953, 0.298, -18.046], [-8.456, -2.57, -17.957], [-2.048, 1.466, -17.119], [-5.698, -3.022, -16.802], [-3.595, 4.305, -16.842], [-7.225, 0.091, -16.34], [-2.245, -0.45, -16.49], [-7.237, -1.929, -16.05], [-10.224, -1.852, -15.983], [-8.851, -4.276, -15.922], [-6.344, 2.772, -15.725], [-9.768, 0.583, -15.305], [-4.047, 2.018, -15.294], [-4.18, -0.671, -15.227], [-7.294, -0.202, -14.047], [-7.624, -2.235, -13.975], [-0.976, 0.087, -13.61], [-1.526, 1.957, -13.583], [-7.569, 1.744, -13.405], [-4.578, 4.074, -13.299], [-4.092, 0.628, -13.225], [-6.094, -2.902, -12.905], [-9.122, -2.78, -12.83], [-6.142, 2.924, -12.709], [-2.948, 3.146, -12.709], [-7.627, 1.504, -11.162], [-1.501, 1.617, -11.106], [-4.601, 4.289, -11.054], [-4.527, 1.614, -10.93], [-7.589, -1.542, -10.972], [-7.594, -4.134, -10.879], [-6.134, -2.832, -10.834], [-9.084, -2.823, -10.821], [-4.586, -1.637, -10.807], [-6.1, 2.912, -10.776], [-2.976, 2.947, -10.777], [-10.602, -1.591, -10.743], [-1.516, 0.078, -10.067], [-7.607, 0.016, -10.018], [-4.557, 0.012, -9.98], [-10.629, 0.073, -9.986], [-9.151, -5.757, -8.984], [-3.005, 0.048, -8.985], [-6.098, 0.09, -8.97], [-9.092, 0.09, -8.951], [-6.073, 2.884, -8.872], [-6.072, -2.909, -8.873], [-3.05, 2.887, -8.864], [-9.109, -2.921, -8.86], [-10.628, -2.862, -7.848], [-7.59, -2.886, -7.843], [-4.564, -2.872, -7.841], [-4.56, 2.927, -7.824], [-0.009, -0.055, -7.047], [-3.027, -0.056, -7.044], [-6.084, -0.06, -7.038], [-9.109, -0.063, -7.034], [-4.552, -1.256, -6.976], [-10.64, -1.259, -6.963], [-7.591, -1.277, -6.95], [-4.56, 4.532, -6.943], [-4.556, 1.336, -6.86], [-1.524, 1.349, -6.861], [-7.597, -4.472, -6.857], [-7.59, 1.352, -6.851], [-9.117, -5.647, -5.032], [-9.113, 0.16, -5.031], [-6.073, 0.159, -5.031], [-3.039, 0.16, -5.032], [-9.115, -3.038, -4.931], [-6.076, -3.038, -4.931], [-6.076, 2.77, -4.931], [-3.038, 2.77, -4.931], [-7.596, -4.247, -4.864], [-7.596, 1.561, -4.864], [-4.557, 1.561, -4.864], [-1.519, 1.561, -4.864], [-3.038, 4.38, -4.054], [-9.115, -1.428, -4.054], [-6.076, -1.428, -4.054], [-3.038, -1.428, -4.054], [-10.634, -1.385, -3.02], [-7.596, -1.385, -3.02], [-4.557, -1.385, -3.02], [-4.557, 4.423, -3.02], [-7.596, -4.382, -2.931], [-7.596, 1.426, -2.931], [-4.557, 1.426, -2.931], [-1.519, 1.426, -2.931], [-9.115, 1.469, -1.897], [-6.076, 1.469, -1.897], [-3.038, 1.469, -1.897], [-9.115, -4.339, -1.897], [-10.634, -1.52, -1.087], [-7.596, -1.52, -1.087], [-4.557, -1.52, -1.087], [-4.557, 4.288, -1.087], [-9.115, -2.729, -1.02], [-6.076, -2.729, -1.02], [-6.076, 3.079, -1.02], [-3.038, 3.079, -1.02], [-9.115, -0.118, -0.913], [-6.076, -0.118, -0.913], [-3.038, -0.118, -0.913], [-3.038, 5.69, -0.913], [-10.634, -1.303, 0.913], [-7.596, -1.303, 0.913], [-4.557, -1.303, 0.913], [-4.557, 4.504, 0.913], [-7.596, -4.5, 1.02], [-7.596, 1.308, 1.02], [-4.557, 1.308, 1.02], [-1.519, 1.308, 1.02], [-9.115, 0.099, 1.087], [-6.076, 0.099, 1.087], [-3.038, 0.099, 1.087], [-9.115, -5.709, 1.087], [-10.634, -2.89, 1.897], [-7.596, -2.89, 1.897], [-4.557, -2.89, 1.897], [-4.557, 2.918, 1.897], [-9.115, -2.847, 2.931], [-6.076, -2.847, 2.931], [-6.076, 2.961, 2.931], [-3.038, 2.961, 2.931], [-9.115, -0.036, 3.02], [-6.076, -0.036, 3.02], [-3.038, -0.036, 3.02], [-3.038, 5.772, 3.02], [-7.596, 0.006, 4.054], [-4.557, 0.006, 4.054], [-1.519, 0.006, 4.054], [-10.634, 0.006, 4.054], [-9.115, -2.982, 4.864], [-6.076, -2.982, 4.864], [-6.076, 2.826, 4.864], [-3.038, 2.826, 4.864], [-7.596, -4.192, 4.931], [-7.596, 1.616, 4.931], [-4.557, 1.616, 4.931], [-1.519, 1.616, 4.931], [-7.592, -1.575, 5.047], [-4.55, -1.583, 5.037], [-4.553, 4.227, 5.042], [-10.627, -1.578, 5.049], [-6.066, -2.752, 6.859], [-6.056, 3.039, 6.877], [-9.118, -2.756, 6.872], [-3.041, 3.028, 6.872], [-6.068, -0.151, 6.968], [-9.119, -0.174, 7.011], [-3.023, -0.184, 6.961], [-4.547, -1.358, 7.015], [-3.015, 5.621, 7.017], [-7.594, -1.37, 7.038], [-4.534, 4.433, 7.05], [-10.631, -1.398, 7.077], [-9.1, 1.462, 7.809], [-6.041, 1.45, 7.834], [-9.192, -4.361, 7.861], [-2.965, 1.432, 7.84], [-7.606, -4.256, 8.803], [-7.573, 1.576, 8.858], [-4.51, 1.455, 8.892], [-4.549, -1.446, 8.966], [-7.574, -1.416, 8.983], [-1.532, 1.438, 8.911], [-4.542, 4.247, 9.03], [-10.61, -1.582, 9.093], [-3.04, -1.567, 10.0], [-9.067, -1.433, 10.082], [-6.054, -1.383, 10.003], [-3.035, 4.214, 10.114], [-7.612, -4.381, 10.65], [-7.622, 1.517, 10.768], [-4.393, 1.226, 10.746], [-11.967, 0.068, 10.964], [-9.117, 0.282, 10.848], [-6.077, 0.3, 10.908], [-6.053, -2.968, 11.056], [-1.252, 0.683, 12.074], [-3.234, -0.232, 11.286], [-8.556, -2.782, 11.287], [-6.344, 2.9, 11.276], [-3.471, 2.792, 11.302], [-7.197, -2.188, 12.875], [-5.489, -1.221, 13.102], [-2.852, 2.481, 13.379], [-3.491, -1.749, 13.188], [-7.965, -0.374, 13.252], [-5.052, 2.522, 13.786], [-10.037, -2.45, 13.617], [-7.481, 2.249, 13.805], [-3.783, 0.406, 13.868], [-3.586, 5.186, 14.196], [-7.22, -4.165, 13.67], [-6.043, 0.661, 14.059], [-9.844, -0.449, 14.174], [-9.058, -3.823, 14.819], [-8.761, 2.264, 15.453], [-4.565, 3.228, 15.781], [-2.849, 0.266, 15.724], [-7.701, -1.515, 15.828], [-5.317, -1.09, 16.559], [-1.909, 2.634, 16.744], [-3.205, 5.67, 16.784], [-6.764, 1.115, 16.694], [-9.607, -0.174, 17.425], [-8.208, -3.244, 17.774], [-6.155, 4.074, 18.071], [-4.57, 1.224, 18.093], [-8.487, 2.3, 18.851], [-3.291, 3.784, 18.865], [-6.984, -0.666, 18.946], [-1.732, 0.848, 18.888], [-11.314, 0.422, 19.604], [-6.104, 1.871, 20.212], [-9.872, -2.205, 19.657], [-4.555, -0.761, 20.249], [-5.098, 4.565, 21.143], [-9.007, 0.246, 21.027], [-3.534, 1.712, 21.122], [-7.511, -2.707, 21.018], [-7.785, 2.843, 22.096], [-2.278, 4.31, 22.049], [-6.281, -0.102, 22.196], [-0.755, 1.327, 21.99], [-10.742, 1.126, 23.458], [-5.199, 2.462, 23.195], [-9.094, -1.915, 23.259], [-3.729, -0.266, 23.262]]}}], "notes_on_the_results": {"notes": ["in cells 1 and 2 one or more of the contact's atoms have at least four O neighbours, as in their oxide, which the mixed layer's thickness can miss; the barrier is that of this reacted interface", "in cell 2 the two interfaces together hold much more O than the semiconductor's formula gives, as the search could add and remove atoms; a real contact with less O to draw on could have another barrier", "at electron barriers under 0.31 eV the Fermi level is inside r²SCAN's own conduction band, whose electrons may hold the barrier up", "in all of its cells the two crystals have mixed, so the interface isn't abrupt: the barrier there is that of the mixed layer found, and not of the contact's own crystal and face, and the interface energy includes the heat of that reaction, as far as this thin cell and short search let it go", "the search could add or remove atoms at the chemical potentials given, as if from a reservoir, and the interface energy includes what that gained; had the two crystals been their only source, with pure elements left over, the same cells would give −1.47 J/m², or less if those elements reacted in turn", "the valence edge is the highest level on the k-mesh, without spin–orbit coupling, so the gap and the hole barrier may be a little over this method's converged values"]}, "run_times": ["structure search with the learned potential PET-MAD, 2 runs (232 to 233 atoms): 1,287 to 1,378 s each on 16 vCPUs (AMD EPYC).", "r²SCAN relaxation, 2 runs (232 to 233 atoms): 1,005 to 2,222 s each on 16 vCPUs (AMD EPYC, Intel Xeon).", "r²SCAN single point (232 atoms): 614 s on 60 vCPUs (AMD EPYC).", "r²SCAN single point (233 atoms): 501 s on 60 vCPUs (AMD EPYC)."]}